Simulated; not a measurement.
{"material": "amorphous Ge₀.₆Al₀.₄O₁.₁N₀.₄₇ on 4H-SiC", "family": "amorphous insulators on GaN and silicon carbide", "design": {"channel": "4H-SiC", "host": "Ge", "guest": "Al", "share": 0.4, "nitrogen": 0.3}, "what": "one periodic stack of amorphous Ge₀.₆Al₀.₄O₁.₁N₀.₄₇ and 4H-SiC(0001), with two interfaces", "formula": "Al18C120Ge27H24N24O57Si120", "method": "Quenched from the melt with the learned potential PET-MAD, and partly relaxed in r²SCAN with the channel's inner planes held. The barriers use this stack's line-up, HSE06 edges for the channel, and dielectric-dependent PBE0 edges for the vibrating glass. The channel is two mirrored halves, whose backs are capped with hydrogen and face each other across a gap.", "check_against_measurements": {"summary": "Barriers for holes were compared with 18 photoemission values from three groups, mostly of simple oxides on GaN. A change of insulator within one group's values was 0.63 eV off, against 1.03 eV for predicting no change, but among the metal oxides alone it was hardly better than predicting no change. Barriers for electrons failed the same check (1.6 eV off, no better than no change), and oxynitrides, the interface's own dipole and the other properties are unchecked.", "properties": {"barrier for holes": {"bar": "missed, with an error in a change of 0.63 eV, where 0.5 was allowed and predicting no change gives 1.03", "least_change_taken_as_resolved": "0.65 eV"}}, "failed": {"barrier for electrons": "an error in a change of 1.63 eV, against a bar of 0.50 and 1.60 for predicting no change"}}, "known_limit": "Against 12 measured cases on GaN and SiC, ten of this method's conduction edges were within about 0.8 eV, as often high as low. MgO's was about 3 eV too low, and that of an oxide of Al and Ti 1.5 eV too high. So a change in the barrier for electrons between insulators was no better than predicting none.", "caveats": ["By our own rule, a cell is partly crystallised if its cations' strongest Bragg peak is over half a perfect crystal's. Glassy ones have 0.15 to 0.4 of it, and some lie between.", "The hybrid's gaps of these glasses can miss those of real films by about 2 eV either way. Silica's is 9.9 eV against a measured 8.9 (Afanas'ev and Stesmans, 2000), and MgO's barriers on GaN are 2.3 eV for holes and 0.1 for electrons, against a measured 1.2 and 2.8 (Supardan and colleagues, 2019)."], "quench_ps": 13.8, "partly_crystallised": false, "strongest_bragg_peak_of_the_cations": 0.193, "barriers_ev": {"electrons": -0.256, "holes": 2.244}, "r2scan_gap_at_one_k_point_ev": 0.022, "largest_force_left_ev_angstrom": 0.065, "structure_from_learned_potential": {"lattice_angstrom": [[9.228, 5.328, 0.0], [-9.228, 5.328, 0.0], [0.0, 0.0, 46.215]], "sites_fractional": [["Si", 0.0078, 0.5018, 0.5958], ["Si", 0.1722, 0.837, 0.5927], ["Si", 0.0033, 0.0003, 0.594], ["Si", 0.1746, 0.338, 0.5923], ["Si", 0.3379, 0.6708, 0.5935], ["Si", 0.3391, 0.169, 0.592], ["Si", 0.5064, 0.5028, 0.5941], ["Si", 0.6676, 0.8362, 0.5942], ["Si", 0.5026, 0.9982, 0.5927], ["Si", 0.6694, 0.3325, 0.5923], ["Si", 0.8403, 0.6659, 0.5945], ["Si", 0.8359, 0.1651, 0.5936], ["C", 0.1693, 0.6679, 0.5797], ["C", 0.3376, 0.0027, 0.5785], ["C", 0.1704, 0.1679, 0.5797], ["C", 0.3396, 0.5036, 0.5794], ["C", 0.5031, 0.8341, 0.5785], ["C", 0.5043, 0.3361, 0.5787], ["C", 0.6734, 0.6696, 0.5808], ["C", 0.8372, 0.0004, 0.5798], ["C", 0.6711, 0.1669, 0.5791], ["C", 0.8388, 0.4996, 0.5805], ["C", 0.0026, 0.8345, 0.5796], ["C", 0.0041, 0.3347, 0.5804], ["Si", 0.1668, 0.6666, 0.5391], ["Si", 0.334, 0.0003, 0.5384], ["Si", 0.167, 0.1665, 0.5387], ["Si", 0.3348, 0.501, 0.5388], ["Si", 0.5003, 0.8334, 0.5386], ["Si", 0.5006, 0.334, 0.5384], ["Si", 0.668, 0.6673, 0.5395], ["Si", 0.8337, 0.9997, 0.539], ["Si", 0.6675, 0.1664, 0.5386], ["Si", 0.8347, 0.5001, 0.5392], ["Si", 0.9998, 0.8334, 0.5389], ["Si", 0.0004, 0.334, 0.5392], ["C", 0.1667, 0.5, 0.525], ["C", 0.3333, 0.8333, 0.525], ["C", 0.1667, 1.0, 0.525], ["C", 0.3333, 0.3333, 0.525], ["C", 0.5, 0.6667, 0.525], ["C", 0.5, 0.1667, 0.525], ["C", 0.6667, 0.5, 0.525], ["C", 0.8333, 0.8333, 0.525], ["C", 0.6667, 1.0, 0.525], ["C", 0.8333, 0.3333, 0.525], ["C", 0.0, 0.6667, 0.525], ["C", 0.0, 0.1667, 0.525], ["Si", 0.1667, 0.5, 0.484], ["Si", 0.3333, 0.8333, 0.484], ["Si", 0.1667, 1.0, 0.484], ["Si", 0.3333, 0.3333, 0.484], ["Si", 0.5, 0.6667, 0.484], ["Si", 0.5, 0.1667, 0.484], ["Si", 0.6667, 0.5, 0.484], ["Si", 0.8333, 0.8333, 0.484], ["Si", 0.6667, 1.0, 0.484], ["Si", 0.8333, 0.3333, 0.484], ["Si", 0.0, 0.6667, 0.484], ["Si", 0.0, 0.1667, 0.484], ["C", 0.1667, 0.6667, 0.4704], ["C", 0.3333, 0.0, 0.4704], ["C", 0.1667, 0.1667, 0.4704], ["C", 0.3333, 0.5, 0.4704], ["C", 0.5, 0.8333, 0.4704], ["C", 0.5, 0.3333, 0.4704], ["C", 0.6667, 0.6667, 0.4704], ["C", 0.8333, 0.0, 0.4704], ["C", 0.6667, 0.1667, 0.4704], ["C", 0.8333, 0.5, 0.4704], ["C", 0.0, 0.8333, 0.4704], ["C", 0.0, 0.3333, 0.4704], ["Si", 0.1667, 0.6667, 0.4295], ["Si", 0.3333, 0.0, 0.4295], ["Si", 0.1667, 0.1667, 0.4295], ["Si", 0.3333, 0.5, 0.4295], ["Si", 0.5, 0.8333, 0.4295], ["Si", 0.5, 0.3333, 0.4295], ["Si", 0.6667, 0.6667, 0.4295], ["Si", 0.8333, 0.0, 0.4295], ["Si", 0.6667, 0.1667, 0.4295], ["Si", 0.8333, 0.5, 0.4295], ["Si", 0.0, 0.8333, 0.4295], ["Si", 0.0, 0.3333, 0.4295], ["C", 1.0, 0.5, 0.416], ["C", 0.1667, 0.8333, 0.416], ["C", 0.0, 0.0, 0.416], ["C", 0.1667, 0.3333, 0.416], ["C", 0.3333, 0.6667, 0.416], ["C", 0.3333, 0.1667, 0.416], ["C", 0.5, 0.5, 0.416], ["C", 0.6667, 0.8333, 0.416], ["C", 0.5, 1.0, 0.416], ["C", 0.6667, 0.3333, 0.416], ["C", 0.8333, 0.6667, 0.416], ["C", 0.8333, 0.1667, 0.416], ["Si", 1.0, 0.5, 0.375], ["Si", 0.1667, 0.8333, 0.375], ["Si", 0.0, 0.0, 0.375], ["Si", 0.1667, 0.3333, 0.375], ["Si", 0.3333, 0.6667, 0.375], ["Si", 0.3333, 0.1667, 0.375], ["Si", 0.5, 0.5, 0.375], ["Si", 0.6667, 0.8333, 0.375], ["Si", 0.5, 1.0, 0.375], ["Si", 0.6667, 0.3333, 0.375], ["Si", 0.8333, 0.6667, 0.375], ["Si", 0.8333, 0.1667, 0.375], ["C", 0.1667, 0.6667, 0.3614], ["C", 0.3333, 0.0, 0.3614], ["C", 0.1667, 0.1667, 0.3614], ["C", 0.3333, 0.5, 0.3614], ["C", 0.5, 0.8333, 0.3614], ["C", 0.5, 0.3333, 0.3614], ["C", 0.6667, 0.6667, 0.3614], ["C", 0.8333, 0.0, 0.3614], ["C", 0.6667, 0.1667, 0.3614], ["C", 0.8333, 0.5, 0.3614], ["C", 0.0, 0.8333, 0.3614], ["C", 0.0, 0.3333, 0.3614], ["H", 0.1667, 0.6667, 0.3382], ["H", 0.3333, 0.0, 0.3382], ["H", 0.1667, 0.1667, 0.3382], ["H", 0.3333, 0.5, 0.3382], ["H", 0.5, 0.8333, 0.3382], ["H", 0.5, 0.3333, 0.3382], ["H", 0.6667, 0.6667, 0.3382], ["H", 0.8333, 0.0, 0.3382], ["H", 0.6667, 0.1667, 0.3382], ["H", 0.8333, 0.5, 0.3382], ["H", 0.0, 0.8333, 0.3382], ["H", 0.0, 0.3333, 0.3382], ["Si", 0.0003, 0.5047, 0.9985], ["Si", 0.1608, 0.8405, 0.9975], ["Si", 0.9952, 0.0101, 0.9978], ["Si", 0.1619, 0.3377, 0.9999], ["Si", 0.3326, 0.676, 0.9988], ["Si", 0.3297, 0.1699, 0.0005], ["Si", 0.4973, 0.5016, 0.0002], ["Si", 0.6617, 0.836, 0.9998], ["Si", 0.4965, 0.0061, 0.0003], ["Si", 0.6645, 0.3377, 0.9998], ["Si", 0.8282, 0.6683, 0.9985], ["Si", 0.8266, 0.1737, 0.0007], ["C", 0.1643, 0.6735, 0.0128], ["C", 0.3282, 0.0023, 0.0134], ["C", 0.1623, 0.1701, 0.014], ["C", 0.3313, 0.505, 0.0128], ["C", 0.4975, 0.8384, 0.0142], ["C", 0.4978, 0.337, 0.0145], ["C", 0.663, 0.669, 0.0134], ["C", 0.8287, 0.0042, 0.0133], ["C", 0.6618, 0.1714, 0.0146], ["C", 0.8336, 0.5048, 0.0132], ["C", 0.9939, 0.8391, 0.0117], ["C", 0.9976, 0.3378, 0.0142], ["Si", 0.1663, 0.6682, 0.0536], ["Si", 0.3321, 0.9998, 0.054], ["Si", 0.1654, 0.1668, 0.0542], ["Si", 0.333, 0.5008, 0.0539], ["Si", 0.4995, 0.8341, 0.0543], ["Si", 0.4998, 0.3339, 0.0545], ["Si", 0.6661, 0.6668, 0.0541], ["Si", 0.8329, 0.0006, 0.054], ["Si", 0.6659, 0.1675, 0.0546], ["Si", 0.8338, 0.5009, 0.0538], ["Si", 0.9989, 0.8346, 0.0532], ["Si", 0.9998, 0.3343, 0.0543], ["C", 0.1667, 0.5, 0.068], ["C", 0.3333, 0.8333, 0.068], ["C", 0.1667, 1.0, 0.068], ["C", 0.3333, 0.3333, 0.068], ["C", 0.5, 0.6667, 0.068], ["C", 0.5, 0.1667, 0.068], ["C", 0.6667, 0.5, 0.068], ["C", 0.8333, 0.8333, 0.068], ["C", 0.6667, 1.0, 0.068], ["C", 0.8333, 0.3333, 0.068], ["C", 0.0, 0.6667, 0.068], ["C", 0.0, 0.1667, 0.068], ["Si", 0.1667, 0.5, 0.109], ["Si", 0.3333, 0.8333, 0.109], ["Si", 0.1667, 1.0, 0.109], ["Si", 0.3333, 0.3333, 0.109], ["Si", 0.5, 0.6667, 0.109], ["Si", 0.5, 0.1667, 0.109], ["Si", 0.6667, 0.5, 0.109], ["Si", 0.8333, 0.8333, 0.109], ["Si", 0.6667, 1.0, 0.109], ["Si", 0.8333, 0.3333, 0.109], ["Si", 0.0, 0.6667, 0.109], ["Si", 0.0, 0.1667, 0.109], ["C", 0.1667, 0.6667, 0.1226], ["C", 0.3333, 0.0, 0.1226], ["C", 0.1667, 0.1667, 0.1226], ["C", 0.3333, 0.5, 0.1226], ["C", 0.5, 0.8333, 0.1226], ["C", 0.5, 0.3333, 0.1226], ["C", 0.6667, 0.6667, 0.1226], ["C", 0.8333, 0.0, 0.1226], ["C", 0.6667, 0.1667, 0.1226], ["C", 0.8333, 0.5, 0.1226], ["C", 0.0, 0.8333, 0.1226], ["C", 0.0, 0.3333, 0.1226], ["Si", 0.1667, 0.6667, 0.1635], ["Si", 0.3333, 0.0, 0.1635], ["Si", 0.1667, 0.1667, 0.1635], ["Si", 0.3333, 0.5, 0.1635], ["Si", 0.5, 0.8333, 0.1635], ["Si", 0.5, 0.3333, 0.1635], ["Si", 0.6667, 0.6667, 0.1635], ["Si", 0.8333, 0.0, 0.1635], ["Si", 0.6667, 0.1667, 0.1635], ["Si", 0.8333, 0.5, 0.1635], ["Si", 0.0, 0.8333, 0.1635], ["Si", 0.0, 0.3333, 0.1635], ["C", 1.0, 0.5, 0.1769], ["C", 0.1667, 0.8333, 0.1769], ["C", 0.0, 0.0, 0.1769], ["C", 0.1667, 0.3333, 0.1769], ["C", 0.3333, 0.6667, 0.1769], ["C", 0.3333, 0.1667, 0.1769], ["C", 0.5, 0.5, 0.1769], ["C", 0.6667, 0.8333, 0.1769], ["C", 0.5, 1.0, 0.1769], ["C", 0.6667, 0.3333, 0.1769], ["C", 0.8333, 0.6667, 0.1769], ["C", 0.8333, 0.1667, 0.1769], ["Si", 1.0, 0.5, 0.2179], ["Si", 0.1667, 0.8333, 0.2179], ["Si", 0.0, 0.0, 0.2179], ["Si", 0.1667, 0.3333, 0.2179], ["Si", 0.3333, 0.6667, 0.2179], ["Si", 0.3333, 0.1667, 0.2179], ["Si", 0.5, 0.5, 0.2179], ["Si", 0.6667, 0.8333, 0.2179], ["Si", 0.5, 1.0, 0.2179], ["Si", 0.6667, 0.3333, 0.2179], ["Si", 0.8333, 0.6667, 0.2179], ["Si", 0.8333, 0.1667, 0.2179], ["C", 0.1667, 0.6667, 0.2316], ["C", 0.3333, 0.0, 0.2316], ["C", 0.1667, 0.1667, 0.2316], ["C", 0.3333, 0.5, 0.2316], ["C", 0.5, 0.8333, 0.2316], ["C", 0.5, 0.3333, 0.2316], ["C", 0.6667, 0.6667, 0.2316], ["C", 0.8333, 0.0, 0.2316], ["C", 0.6667, 0.1667, 0.2316], ["C", 0.8333, 0.5, 0.2316], ["C", 0.0, 0.8333, 0.2316], ["C", 0.0, 0.3333, 0.2316], ["H", 0.1667, 0.6667, 0.2547], ["H", 0.3333, 0.0, 0.2547], ["H", 0.1667, 0.1667, 0.2547], ["H", 0.3333, 0.5, 0.2547], ["H", 0.5, 0.8333, 0.2547], ["H", 0.5, 0.3333, 0.2547], ["H", 0.6667, 0.6667, 0.2547], ["H", 0.8333, 0.0, 0.2547], ["H", 0.6667, 0.1667, 0.2547], ["H", 0.8333, 0.5, 0.2547], ["H", 0.0, 0.8333, 0.2547], ["H", 0.0, 0.3333, 0.2547], ["N", 0.5585, 0.7451, 0.8237], ["O", 0.3439, 0.3491, 0.6747], ["Al", 0.0176, 0.6444, 0.8888], ["O", 0.3474, 0.6803, 0.628], ["Ge", 0.2508, 0.3358, 0.7804], ["N", 0.0812, 0.2831, 0.7996], ["N", 0.5877, 0.8934, 0.7367], ["Al", 0.6643, 0.4963, 0.9469], ["O", 0.8034, 0.65, 0.9638], ["N", 0.7835, 0.8403, 0.7815], ["Ge", 0.3512, 0.1121, 0.6983], ["N", 0.0136, 0.008, 0.6319], ["O", 0.8263, 0.2527, 0.8239], ["Ge", 0.6802, 0.93, 0.7709], ["Ge", 0.1848, 0.8352, 0.804], ["Al", 0.4931, 0.8049, 0.6499], ["O", 0.016, 0.4206, 0.7379], ["O", 0.3364, 0.3184, 0.9139], ["N", 0.8649, 0.0118, 0.8342], ["Al", 0.0639, 0.3617, 0.8881], ["O", 0.4975, 0.6716, 0.674], ["Al", 0.175, 0.5834, 0.9415], ["N", 0.4538, 0.5401, 0.8718], ["O", 0.7727, 0.6934, 0.8473], ["O", 0.9239, 0.7208, 0.9048], ["N", 0.5067, 0.0128, 0.9634], ["N", 0.5927, 0.987, 0.8609], ["Ge", 0.6742, 0.9707, 0.7002], ["O", 0.8068, 0.1452, 0.7655], ["O", 0.4729, 0.7778, 0.9089], ["O", 0.9876, 0.0346, 0.9625], ["O", 0.3246, 0.1792, 0.966], ["O", 0.027, 0.8392, 0.7993], ["O", 0.5192, 0.5013, 0.6286], ["Ge", 0.9131, 0.5029, 0.7471], ["O", 0.0188, 0.4951, 0.8708], ["O", 0.06, 0.9472, 0.739], ["N", 0.5813, 0.9757, 0.8018], ["O", 0.8424, 0.4419, 0.6772], ["O", 0.7547, 0.8526, 0.8928], ["Ge", 0.9446, 0.593, 0.6545], ["O", 0.547, 0.1343, 0.7524], ["Al", 0.0945, 0.4005, 0.6554], ["Al", 0.089, 0.9053, 0.652], ["O", 0.3475, 0.1757, 0.628], ["O", 0.8579, 0.6594, 0.6299], ["O", 0.4941, 0.4808, 0.9638], ["Al", 0.1987, 0.9503, 0.8618], ["N", 0.4943, 0.2889, 0.8636], ["Ge", 0.7304, 0.0704, 0.8329], ["N", 0.3414, 0.6928, 0.962], ["Al", 0.7675, 0.7012, 0.887], ["O", 0.6212, 0.2357, 0.9114], ["Ge", 0.4931, 0.5145, 0.6663], ["Ge", 0.4734, 0.5611, 0.8339], ["O", 0.1406, 0.6959, 0.9173], ["Al", 0.114, 0.8464, 0.9264], ["Ge", 0.1952, 0.4995, 0.7239], ["Ge", 0.6544, 0.2595, 0.8734], ["O", 0.2785, 0.4329, 0.748], ["O", 0.3436, 0.2061, 0.7273], ["Al", 0.4545, 0.8443, 0.8353], ["N", 0.5276, 0.2037, 0.6812], ["Al", 0.247, 0.0635, 0.7513], ["O", 0.3214, 0.9218, 0.8328], ["Ge", 0.9826, 0.1944, 0.9481], ["O", 0.1485, 0.8551, 0.963], ["Al", 0.1359, 0.6235, 0.8436], ["Ge", 0.473, 0.4007, 0.8898], ["Ge", 0.5082, 0.8531, 0.9483], ["Ge", 0.0774, 0.8067, 0.715], ["Ge", 0.6745, 0.3843, 0.6924], ["N", 0.4966, 0.9055, 0.6842], ["O", 0.1775, 0.4969, 0.687], ["N", 0.8268, 0.1914, 0.9643], ["Ge", 0.8964, 0.0605, 0.6518], ["O", 0.1695, 0.8469, 0.6273], ["O", 0.7644, 0.1577, 0.7054], ["O", 0.1994, 0.9664, 0.8984], ["N", 0.195, 0.0981, 0.8389], ["Ge", 0.6594, 0.1792, 0.9457], ["O", 0.0419, 0.217, 0.6691], ["Al", 0.3208, 0.3241, 0.9501], ["N", 0.4994, 0.9945, 0.6294], ["O", 0.0217, 0.5131, 0.9638], ["Ge", 0.3832, 0.2408, 0.8302], ["N", 0.2827, 0.9324, 0.7184], ["O", 0.2084, 0.5015, 0.9091], ["O", 0.3155, 0.6872, 0.8561], ["O", 0.5074, 0.208, 0.8104], ["O", 0.6593, 0.8499, 0.6289], ["O", 0.2438, 0.1704, 0.7794], ["O", 0.9655, 0.2197, 0.9114], ["O", 0.8763, 0.4268, 0.7822], ["Ge", 0.9216, 0.2918, 0.7906], ["O", 0.6461, 0.5286, 0.9083], ["Al", 0.3582, 0.6228, 0.8884], ["O", 0.3045, 0.9564, 0.7768], ["Ge", 0.7613, 0.8156, 0.8227], ["N", 0.1616, 0.3376, 0.9625], ["O", 0.1078, 0.2996, 0.858], ["O", 0.84, 0.1588, 0.6292], ["O", 0.8007, 0.9442, 0.6806], ["N", 0.9613, 0.6853, 0.744], ["Ge", 0.4947, 0.0774, 0.7871], ["Al", 0.938, 0.8239, 0.7662], ["Al", 0.7181, 0.1988, 0.7379], ["O", 0.2735, 0.6823, 0.734], ["O", 0.0861, 0.7516, 0.8568], ["O", 0.2024, 0.0616, 0.674], ["N", 0.3912, 0.4042, 0.8114], ["O", 0.7394, 0.3776, 0.7298], ["N", 0.0201, 0.7559, 0.6784], ["N", 0.6621, 0.3378, 0.9632], ["Al", 0.2094, 0.2152, 0.6531], ["O", 0.6449, 0.8248, 0.9648], ["N", 0.0211, 0.5006, 0.6333], ["Ge", 0.4018, 0.846, 0.718], ["O", 0.6627, 0.0157, 0.9244], ["Ge", 0.6429, 0.923, 0.8929], ["Ge", 0.5142, 0.1553, 0.6431], ["Ge", 0.0625, 0.1613, 0.8332], ["O", 0.1617, 0.6609, 0.8065], ["O", 0.6547, 0.3182, 0.6276], ["O", 0.6358, 0.5217, 0.6881], ["O", 0.1866, 0.3441, 0.6278]]}, "structure_after_r2scan": {"lattice_angstrom": [[9.228, 5.328, 0.0], [-9.228, 5.328, 0.0], [0.0, 0.0, 46.215]], "sites_fractional": [["Si", 0.0077, 0.4987, 0.5956], ["Si", 0.1717, 0.8342, 0.5926], ["Si", 0.0034, 0.9981, 0.5937], ["Si", 0.1742, 0.3352, 0.5921], ["Si", 0.3374, 0.6675, 0.5933], ["Si", 0.3386, 0.1672, 0.5915], ["Si", 0.5061, 0.4996, 0.5939], ["Si", 0.6665, 0.833, 0.5939], ["Si", 0.5024, 0.9958, 0.5922], ["Si", 0.6694, 0.331, 0.5922], ["Si", 0.8398, 0.6629, 0.5945], ["Si", 0.8357, 0.1626, 0.5935], ["C", 0.169, 0.6655, 0.5798], ["C", 0.3356, 0.0001, 0.5783], ["C", 0.1696, 0.1655, 0.5795], ["C", 0.339, 0.5008, 0.5795], ["C", 0.5018, 0.8313, 0.5783], ["C", 0.5039, 0.3336, 0.5787], ["C", 0.6725, 0.6669, 0.5809], ["C", 0.8362, 0.9975, 0.5799], ["C", 0.6712, 0.1652, 0.5791], ["C", 0.8382, 0.4972, 0.5805], ["C", 0.0016, 0.8317, 0.5796], ["C", 0.0036, 0.3316, 0.5804], ["Si", 0.167, 0.6664, 0.539], ["Si", 0.3342, 0.9999, 0.5381], ["Si", 0.1672, 0.1664, 0.5385], ["Si", 0.3349, 0.5006, 0.5388], ["Si", 0.5003, 0.833, 0.5383], ["Si", 0.5007, 0.3338, 0.5383], ["Si", 0.6681, 0.6671, 0.5394], ["Si", 0.8338, 0.9994, 0.5389], ["Si", 0.6677, 0.1664, 0.5385], ["Si", 0.8346, 0.4998, 0.5391], ["Si", 0.9999, 0.833, 0.5388], ["Si", 0.0005, 0.3337, 0.5391], ["C", 0.1667, 0.5, 0.525], ["C", 0.3333, 0.8333, 0.525], ["C", 0.1667, 1.0, 0.525], ["C", 0.3333, 0.3333, 0.525], ["C", 0.5, 0.6667, 0.525], ["C", 0.5, 0.1667, 0.525], ["C", 0.6667, 0.5, 0.525], ["C", 0.8333, 0.8333, 0.525], ["C", 0.6667, 1.0, 0.525], ["C", 0.8333, 0.3333, 0.525], ["C", 0.0, 0.6667, 0.525], ["C", 0.0, 0.1667, 0.525], ["Si", 0.1667, 0.5, 0.484], ["Si", 0.3333, 0.8333, 0.484], ["Si", 0.1667, 1.0, 0.484], ["Si", 0.3333, 0.3333, 0.484], ["Si", 0.5, 0.6667, 0.484], ["Si", 0.5, 0.1667, 0.484], ["Si", 0.6667, 0.5, 0.484], ["Si", 0.8333, 0.8333, 0.484], ["Si", 0.6667, 1.0, 0.484], ["Si", 0.8333, 0.3333, 0.484], ["Si", 0.0, 0.6667, 0.484], ["Si", 0.0, 0.1667, 0.484], ["C", 0.1667, 0.6667, 0.4704], ["C", 0.3333, 0.0, 0.4704], ["C", 0.1667, 0.1667, 0.4704], ["C", 0.3333, 0.5, 0.4704], ["C", 0.5, 0.8333, 0.4704], ["C", 0.5, 0.3333, 0.4704], ["C", 0.6667, 0.6667, 0.4704], ["C", 0.8333, 0.0, 0.4704], ["C", 0.6667, 0.1667, 0.4704], ["C", 0.8333, 0.5, 0.4704], ["C", 0.0, 0.8333, 0.4704], ["C", 0.0, 0.3333, 0.4704], ["Si", 0.1667, 0.6667, 0.4295], ["Si", 0.3333, 0.0, 0.4295], ["Si", 0.1667, 0.1667, 0.4295], ["Si", 0.3333, 0.5, 0.4295], ["Si", 0.5, 0.8333, 0.4295], ["Si", 0.5, 0.3333, 0.4295], ["Si", 0.6667, 0.6667, 0.4295], ["Si", 0.8333, 0.0, 0.4295], ["Si", 0.6667, 0.1667, 0.4295], ["Si", 0.8333, 0.5, 0.4295], ["Si", 0.0, 0.8333, 0.4295], ["Si", 0.0, 0.3333, 0.4295], ["C", 1.0, 0.5, 0.416], ["C", 0.1667, 0.8333, 0.416], ["C", 0.0, 0.0, 0.416], ["C", 0.1667, 0.3333, 0.416], ["C", 0.3333, 0.6667, 0.416], ["C", 0.3333, 0.1667, 0.416], ["C", 0.5, 0.5, 0.416], ["C", 0.6667, 0.8333, 0.416], ["C", 0.5, 1.0, 0.416], ["C", 0.6667, 0.3333, 0.416], ["C", 0.8333, 0.6667, 0.416], ["C", 0.8333, 0.1667, 0.416], ["Si", 1.0, 0.5, 0.375], ["Si", 0.1667, 0.8333, 0.375], ["Si", 0.0, 0.0, 0.375], ["Si", 0.1667, 0.3333, 0.375], ["Si", 0.3333, 0.6667, 0.375], ["Si", 0.3333, 0.1667, 0.375], ["Si", 0.5, 0.5, 0.375], ["Si", 0.6667, 0.8333, 0.375], ["Si", 0.5, 1.0, 0.375], ["Si", 0.6667, 0.3333, 0.375], ["Si", 0.8333, 0.6667, 0.375], ["Si", 0.8333, 0.1667, 0.375], ["C", 0.1667, 0.6667, 0.3614], ["C", 0.3333, 0.0, 0.3614], ["C", 0.1667, 0.1667, 0.3614], ["C", 0.3333, 0.5, 0.3614], ["C", 0.5, 0.8333, 0.3614], ["C", 0.5, 0.3333, 0.3614], ["C", 0.6667, 0.6667, 0.3614], ["C", 0.8333, 0.0, 0.3614], ["C", 0.6667, 0.1667, 0.3614], ["C", 0.8333, 0.5, 0.3614], ["C", 0.0, 0.8333, 0.3614], ["C", 0.0, 0.3333, 0.3614], ["H", 0.1667, 0.6667, 0.3382], ["H", 0.3333, 0.0, 0.3382], ["H", 0.1667, 0.1667, 0.3382], ["H", 0.3333, 0.5, 0.3382], ["H", 0.5, 0.8333, 0.3382], ["H", 0.5, 0.3333, 0.3382], ["H", 0.6667, 0.6667, 0.3382], ["H", 0.8333, 0.0, 0.3382], ["H", 0.6667, 0.1667, 0.3382], ["H", 0.8333, 0.5, 0.3382], ["H", 0.0, 0.8333, 0.3382], ["H", 0.0, 0.3333, 0.3382], ["Si", 0.0002, 0.5011, 0.9986], ["Si", 0.1606, 0.8363, 0.9974], ["Si", 0.9952, 0.0064, 0.9981], ["Si", 0.1619, 0.335, 0.9999], ["Si", 0.3325, 0.6718, 0.9989], ["Si", 0.3294, 0.1664, 0.0007], ["Si", 0.4979, 0.4991, 0.0001], ["Si", 0.6614, 0.8322, 1.0], ["Si", 0.4952, 0.0012, 0.0002], ["Si", 0.6646, 0.3333, 0.0], ["Si", 0.8278, 0.6648, 0.9984], ["Si", 0.8259, 0.1698, 0.0008], ["C", 0.1633, 0.6696, 0.0128], ["C", 0.327, 0.9984, 0.0133], ["C", 0.1614, 0.1672, 0.014], ["C", 0.3308, 0.5009, 0.0127], ["C", 0.4965, 0.8344, 0.0141], ["C", 0.4969, 0.3337, 0.0144], ["C", 0.6629, 0.6657, 0.0134], ["C", 0.8278, 0.9999, 0.0133], ["C", 0.6604, 0.1669, 0.0145], ["C", 0.8329, 0.5011, 0.0131], ["C", 0.9934, 0.8352, 0.0115], ["C", 0.9965, 0.3336, 0.0141], ["Si", 0.1666, 0.6679, 0.0537], ["Si", 0.3321, 0.9993, 0.0541], ["Si", 0.1656, 0.1667, 0.0543], ["Si", 0.3333, 0.5003, 0.054], ["Si", 0.4994, 0.8336, 0.0544], ["Si", 0.5003, 0.3337, 0.0546], ["Si", 0.6662, 0.6664, 0.0542], ["Si", 0.8328, 0.0002, 0.0541], ["Si", 0.6659, 0.167, 0.0547], ["Si", 0.8339, 0.5005, 0.0539], ["Si", 0.9991, 0.8341, 0.0533], ["Si", 0.9999, 0.3337, 0.0544], ["C", 0.1667, 0.5, 0.068], ["C", 0.3333, 0.8333, 0.068], ["C", 0.1667, 1.0, 0.068], ["C", 0.3333, 0.3333, 0.068], ["C", 0.5, 0.6667, 0.068], ["C", 0.5, 0.1667, 0.068], ["C", 0.6667, 0.5, 0.068], ["C", 0.8333, 0.8333, 0.068], ["C", 0.6667, 1.0, 0.068], ["C", 0.8333, 0.3333, 0.068], ["C", 0.0, 0.6667, 0.068], ["C", 0.0, 0.1667, 0.068], ["Si", 0.1667, 0.5, 0.109], ["Si", 0.3333, 0.8333, 0.109], ["Si", 0.1667, 1.0, 0.109], ["Si", 0.3333, 0.3333, 0.109], ["Si", 0.5, 0.6667, 0.109], ["Si", 0.5, 0.1667, 0.109], ["Si", 0.6667, 0.5, 0.109], ["Si", 0.8333, 0.8333, 0.109], ["Si", 0.6667, 1.0, 0.109], ["Si", 0.8333, 0.3333, 0.109], ["Si", 0.0, 0.6667, 0.109], ["Si", 0.0, 0.1667, 0.109], ["C", 0.1667, 0.6667, 0.1226], ["C", 0.3333, 0.0, 0.1226], ["C", 0.1667, 0.1667, 0.1226], ["C", 0.3333, 0.5, 0.1226], ["C", 0.5, 0.8333, 0.1226], ["C", 0.5, 0.3333, 0.1226], ["C", 0.6667, 0.6667, 0.1226], ["C", 0.8333, 0.0, 0.1226], ["C", 0.6667, 0.1667, 0.1226], ["C", 0.8333, 0.5, 0.1226], ["C", 0.0, 0.8333, 0.1226], ["C", 0.0, 0.3333, 0.1226], ["Si", 0.1667, 0.6667, 0.1635], ["Si", 0.3333, 0.0, 0.1635], ["Si", 0.1667, 0.1667, 0.1635], ["Si", 0.3333, 0.5, 0.1635], ["Si", 0.5, 0.8333, 0.1635], ["Si", 0.5, 0.3333, 0.1635], ["Si", 0.6667, 0.6667, 0.1635], ["Si", 0.8333, 0.0, 0.1635], ["Si", 0.6667, 0.1667, 0.1635], ["Si", 0.8333, 0.5, 0.1635], ["Si", 0.0, 0.8333, 0.1635], ["Si", 0.0, 0.3333, 0.1635], ["C", 1.0, 0.5, 0.1769], ["C", 0.1667, 0.8333, 0.1769], ["C", 0.0, 0.0, 0.1769], ["C", 0.1667, 0.3333, 0.1769], ["C", 0.3333, 0.6667, 0.1769], ["C", 0.3333, 0.1667, 0.1769], ["C", 0.5, 0.5, 0.1769], ["C", 0.6667, 0.8333, 0.1769], ["C", 0.5, 1.0, 0.1769], ["C", 0.6667, 0.3333, 0.1769], ["C", 0.8333, 0.6667, 0.1769], ["C", 0.8333, 0.1667, 0.1769], ["Si", 1.0, 0.5, 0.2179], ["Si", 0.1667, 0.8333, 0.2179], ["Si", 0.0, 0.0, 0.2179], ["Si", 0.1667, 0.3333, 0.2179], ["Si", 0.3333, 0.6667, 0.2179], ["Si", 0.3333, 0.1667, 0.2179], ["Si", 0.5, 0.5, 0.2179], ["Si", 0.6667, 0.8333, 0.2179], ["Si", 0.5, 1.0, 0.2179], ["Si", 0.6667, 0.3333, 0.2179], ["Si", 0.8333, 0.6667, 0.2179], ["Si", 0.8333, 0.1667, 0.2179], ["C", 0.1667, 0.6667, 0.2316], ["C", 0.3333, 0.0, 0.2316], ["C", 0.1667, 0.1667, 0.2316], ["C", 0.3333, 0.5, 0.2316], ["C", 0.5, 0.8333, 0.2316], ["C", 0.5, 0.3333, 0.2316], ["C", 0.6667, 0.6667, 0.2316], ["C", 0.8333, 0.0, 0.2316], ["C", 0.6667, 0.1667, 0.2316], ["C", 0.8333, 0.5, 0.2316], ["C", 0.0, 0.8333, 0.2316], ["C", 0.0, 0.3333, 0.2316], ["H", 0.1667, 0.6667, 0.2547], ["H", 0.3333, 0.0, 0.2547], ["H", 0.1667, 0.1667, 0.2547], ["H", 0.3333, 0.5, 0.2547], ["H", 0.5, 0.8333, 0.2547], ["H", 0.5, 0.3333, 0.2547], ["H", 0.6667, 0.6667, 0.2547], ["H", 0.8333, 0.0, 0.2547], ["H", 0.6667, 0.1667, 0.2547], ["H", 0.8333, 0.5, 0.2547], ["H", 0.0, 0.8333, 0.2547], ["H", 0.0, 0.3333, 0.2547], ["N", 0.5543, 0.7161, 0.8225], ["O", 0.3407, 0.335, 0.6746], ["Al", 0.0171, 0.6178, 0.8888], ["O", 0.3453, 0.6718, 0.628], ["Ge", 0.249, 0.3052, 0.7796], ["N", 0.0765, 0.2467, 0.7983], ["N", 0.5848, 0.8725, 0.7357], ["Al", 0.6646, 0.4903, 0.9469], ["O", 0.8029, 0.6428, 0.9637], ["N", 0.7804, 0.8145, 0.7808], ["Ge", 0.3478, 0.0926, 0.6976], ["N", 0.0151, 0.0061, 0.632], ["O", 0.824, 0.2242, 0.8233], ["Ge", 0.6759, 0.9036, 0.7703], ["Ge", 0.1799, 0.803, 0.8034], ["Al", 0.4912, 0.7831, 0.6504], ["O", 0.016, 0.3965, 0.7365], ["O", 0.3379, 0.3005, 0.9141], ["N", 0.8613, 0.983, 0.8335], ["Al", 0.0644, 0.3371, 0.8873], ["O", 0.4987, 0.6552, 0.6746], ["Al", 0.1738, 0.5535, 0.9421], ["N", 0.4531, 0.5159, 0.8712], ["O", 0.7695, 0.6685, 0.847], ["O", 0.9249, 0.6978, 0.904], ["N", 0.505, 0.0027, 0.9631], ["N", 0.5899, 0.9574, 0.8604], ["Ge", 0.6707, 0.9542, 0.6995], ["O", 0.8022, 0.1171, 0.7647], ["O", 0.4714, 0.7528, 0.9086], ["O", 0.9882, 0.0302, 0.9627], ["O", 0.3228, 0.1746, 0.9663], ["O", 0.0234, 0.8097, 0.7989], ["O", 0.5188, 0.4941, 0.6285], ["Ge", 0.9142, 0.4783, 0.7463], ["O", 0.0159, 0.4673, 0.8706], ["O", 0.0586, 0.923, 0.7391], ["N", 0.579, 0.9478, 0.8013], ["O", 0.8436, 0.4318, 0.678], ["O", 0.7567, 0.8324, 0.8929], ["Ge", 0.9399, 0.5816, 0.6544], ["O", 0.5418, 0.1129, 0.7533], ["Al", 0.0945, 0.3938, 0.655], ["Al", 0.0813, 0.8933, 0.6519], ["O", 0.3461, 0.1717, 0.6277], ["O", 0.8591, 0.6563, 0.63], ["O", 0.4943, 0.4753, 0.9635], ["Al", 0.1973, 0.9204, 0.861], ["N", 0.4945, 0.2674, 0.8633], ["Ge", 0.7274, 0.0424, 0.8326], ["N", 0.3404, 0.681, 0.9618], ["Al", 0.769, 0.6808, 0.8865], ["O", 0.6205, 0.222, 0.9111], ["Ge", 0.4925, 0.4977, 0.6663], ["Ge", 0.4672, 0.5331, 0.8333], ["O", 0.1383, 0.6675, 0.9175], ["Al", 0.1166, 0.8209, 0.9261], ["Ge", 0.1966, 0.4783, 0.7235], ["Ge", 0.6506, 0.2341, 0.8728], ["O", 0.2761, 0.4073, 0.7478], ["O", 0.3398, 0.1829, 0.7272], ["Al", 0.4526, 0.8151, 0.8347], ["N", 0.5243, 0.1905, 0.6806], ["Al", 0.2484, 0.0361, 0.7507], ["O", 0.3177, 0.8904, 0.8321], ["Ge", 0.9813, 0.1849, 0.9481], ["O", 0.1473, 0.8432, 0.9626], ["Al", 0.1321, 0.5931, 0.8431], ["Ge", 0.4743, 0.3791, 0.8897], ["Ge", 0.5059, 0.8418, 0.9479], ["Ge", 0.0752, 0.7862, 0.7148], ["Ge", 0.6734, 0.3668, 0.6929], ["N", 0.4929, 0.8876, 0.6834], ["O", 0.1819, 0.4894, 0.6866], ["N", 0.8234, 0.1814, 0.9638], ["Ge", 0.8965, 0.0568, 0.6517], ["O", 0.1686, 0.8435, 0.6272], ["O", 0.7566, 0.1401, 0.7053], ["O", 0.2047, 0.9378, 0.8977], ["N", 0.1922, 0.0687, 0.8389], ["Ge", 0.6551, 0.1667, 0.9454], ["O", 0.0403, 0.2109, 0.6694], ["Al", 0.3211, 0.3188, 0.9499], ["N", 0.4939, 0.9914, 0.6288], ["O", 0.0194, 0.5013, 0.9639], ["Ge", 0.3795, 0.2137, 0.8302], ["N", 0.2805, 0.911, 0.7177], ["O", 0.2082, 0.4766, 0.9084], ["O", 0.3126, 0.6562, 0.855], ["O", 0.5032, 0.1765, 0.8115], ["O", 0.6544, 0.8428, 0.6287], ["O", 0.2472, 0.1418, 0.7793], ["O", 0.962, 0.2, 0.9112], ["O", 0.8732, 0.3944, 0.7808], ["Ge", 0.9194, 0.261, 0.7899], ["O", 0.646, 0.5107, 0.9081], ["Al", 0.358, 0.5986, 0.8882], ["O", 0.3009, 0.9236, 0.7763], ["Ge", 0.7567, 0.7878, 0.8218], ["N", 0.1614, 0.3368, 0.9617], ["O", 0.1011, 0.2691, 0.8571], ["O", 0.8367, 0.1522, 0.6293], ["O", 0.8013, 0.9344, 0.6798], ["N", 0.9622, 0.6607, 0.7436], ["Ge", 0.4894, 0.0472, 0.7876], ["Al", 0.9354, 0.7979, 0.7658], ["Al", 0.7114, 0.1759, 0.7384], ["O", 0.2744, 0.6604, 0.7345], ["O", 0.084, 0.7222, 0.8564], ["O", 0.1996, 0.0483, 0.6737], ["N", 0.3854, 0.3749, 0.8111], ["O", 0.7358, 0.3561, 0.7301], ["N", 0.0161, 0.7436, 0.6781], ["N", 0.6603, 0.3288, 0.963], ["Al", 0.2056, 0.2031, 0.6526], ["O", 0.6441, 0.8184, 0.9649], ["N", 0.0181, 0.4924, 0.6332], ["Ge", 0.3988, 0.8233, 0.7173], ["O", 0.6544, 0.9955, 0.9236], ["Ge", 0.64, 0.8976, 0.8929], ["Ge", 0.5103, 0.1539, 0.6422], ["Ge", 0.0585, 0.1297, 0.8325], ["O", 0.1549, 0.6279, 0.8059], ["O", 0.6547, 0.3162, 0.6277], ["O", 0.6333, 0.5038, 0.6886], ["O", 0.1839, 0.3358, 0.6278]]}, "definitions": "The barrier for holes is the channel's valence edge less the insulator's, and that for electrons is the insulator's conduction edge less the channel's. By our own rule, the glass's valence edge passes over one filled level for every 20 anions, which in oxides usually puts it 0.2 to 0.7 eV under the highest, and with nitrogen can put it further. Its conduction edge passes over up to as many empty levels that are spread over fewer than ten atoms.", "run_times": ["r²SCAN and HSE06 on the channel's crystal (8 atoms): 8 s on 16 vCPUs (Intel Xeon).", "melt, quench and vibrations of the glass with PET-MAD, 6 runs (123 atoms): 1,290 to 2,899 s each on 4 vCPUs (AMD EPYC, Intel Xeon).", "r²SCAN relaxation of the glass in the DFT code, 6 runs (123 atoms): 88 to 394 s each on 16 vCPUs (AMD EPYC, Intel Xeon).", "levels of the glass in the DFT code, once with HSE06 and twice with dielectric-dependent PBE0, 6 runs (123 atoms): 463 to 954 s each on 16 vCPUs (AMD EPYC, Intel Xeon).", "melt and quench of the insulator on the channel with PET-MAD, 10 runs (294 atoms): 777 to 1,402 s each on 16 vCPUs (AMD EPYC, Intel Xeon).", "r²SCAN relaxation of the stack in the DFT code, 10 runs (390 atoms): 213 to 458 s each on 16 vCPUs (AMD EPYC, Intel Xeon)."]}